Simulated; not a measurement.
{"formula": "Li3Sc3ZrSe8", "space_group": "R-3m", "property": "phonon spectrum", "method": {"name": "harmonic phonons by finite displacements in r²SCAN", "program": "The DFT code for the forces and phonopy 4.13 for the interpolation, with our own scripts for the force constants and sums", "known_error": "In our tests of r²SCAN on insulators without moments, the highest optical frequency at Γ, without any longitudinal shift, was typically 1.3% from the measured one (91 crystals) and the entropy at 298 K 1.2% (62), with nine in ten within about 6 and 4%, but one soft polar mode was 30% too low."}, "notes": ["The force constants are from frozen waves at 4 distinct wavevectors, on a superlattice that is at least 15 Å across.", "The LO–TO splitting is from Born charges and ε∞ found by perturbation theory with r²SCAN.", "The optical frequencies at Γ are without the shift of the longitudinal modes.", "The sums over the modes are given whether or not the crystal survives to each temperature, and leave out anharmonicity and thermal expansion.", "An instability between the calculated wavevectors could be missed, as could a weak one to a uniform strain.", "The Debye temperature is that of a Debye spectrum with the same mean frequency, and can lie far from the usual one, which rests on the sound waves.", "The dispersion's lines are in the reciprocal axes of the conventional cell, and run from Γ up to the wave that doubles the primitive cell. A point with * is interpolated, which is least sure for the lowest branches, and can make a real mode imaginary. At ζ = 0 the longitudinal modes have their shift for that direction.", "Wavevectors q are in the reciprocal axes of the conventional cell.", "The remaining notes are on the crystal's structure and ground state.", "The gap in r²SCAN is typically 20 to 30% too narrow, by our tests."], "structure": {"cell": {"a": 7.703, "c": 19.308}, "sites": [["Li", "9d", 0.5, 0, 0.5], ["Sc", "9e", 0.5, 0, 0], ["Zr", "3a", 0, 0, 0], ["Se", "6c", 0, 0, 0.253], ["Se", "18h", 0.1662, 0.8338, 0.0799]], "relaxed_in": "r²SCAN", "starting_structure": "a calculated one from the Alexandria database"}, "values": {"has_imaginary_modes": false, "highest_frequency_cm-1": 325, "optical_frequencies_at_gamma_cm-1": [71, 83, 83, 91, 91, 96, 116, 116, 122, 129, 130, 130, 131, 131, 135, 149, 149, 150, 150, 164, 168, 168, 168, 176, 180, 181, 181, 181, 181, 185, 185, 187, 187, 190, 193, 199, 199, 200, 297, 303, 303, 323], "highest_longitudinal_frequency_at_gamma_cm-1": 325, "frequencies_at_zone_boundary_cm-1": {"q = (0, 0, 3/2)": [34, 34, 62, 82, 89, 89, 100, 100, 105, 118, 118, 120, 126, 128, 128, 133, 133, 147, 148, 148, 153, 153, 166, 166, 167, 169, 171, 177, 178, 178, 180, 180, 188, 193, 193, 194, 194, 213, 213, 228, 272, 272, 275, 299, 314], "q = (1/2, 0, 1/2)": [50, 62, 62, 75, 75, 85, 92, 114, 116, 117, 120, 124, 127, 128, 135, 137, 144, 145, 147, 150, 152, 155, 156, 160, 168, 176, 178, 179, 181, 184, 184, 187, 190, 191, 192, 194, 197, 233, 241, 242, 250, 258, 260, 303, 307], "q = (0, 1/2, 1)": [56, 58, 65, 73, 79, 91, 92, 110, 110, 111, 122, 126, 131, 131, 132, 142, 145, 146, 152, 152, 152, 164, 168, 168, 169, 171, 176, 182, 183, 185, 187, 189, 192, 195, 196, 196, 198, 203, 223, 240, 246, 260, 262, 281, 285]}, "dispersion_cm-1": {"(ζ, 0, 0)": {"ζ = 0": [0, 0, 0, 71, 83, 83, 91, 92, 96, 116, 119, 121, 129, 130, 130, 131, 131, 135, 149, 150, 150, 158, 164, 168, 168, 168, 176, 180, 181, 181, 181, 183, 185, 186, 187, 190, 193, 199, 199, 200, 296, 297, 303, 304, 323], "ζ = 3/4*": [46, 50, 64, 72, 84, 86, 91, 99, 111, 119, 123, 124, 126, 126, 135, 136, 139, 142, 148, 152, 154, 160, 161, 166, 171, 174, 174, 174, 181, 181, 186, 187, 189, 192, 195, 197, 198, 203, 216, 222, 268, 271, 284, 295, 299], "ζ = 3/2": [56, 58, 65, 73, 79, 91, 92, 110, 110, 111, 122, 126, 131, 131, 132, 142, 145, 146, 152, 152, 152, 164, 168, 168, 169, 171, 176, 182, 183, 185, 187, 189, 192, 195, 196, 196, 198, 203, 223, 240, 246, 260, 262, 281, 285]}, "(ζ, ζ, 0)": {"ζ = 0": [0, 0, 0, 71, 83, 83, 91, 92, 96, 116, 119, 121, 129, 130, 130, 131, 131, 135, 149, 150, 150, 158, 164, 168, 168, 168, 176, 180, 181, 181, 181, 183, 185, 186, 187, 190, 193, 199, 199, 200, 296, 297, 303, 304, 323], "ζ = 1/3*": [54, 64, 67, 79, 81, 83, 95, 107, 108, 116, 123, 123, 131, 132, 134, 141, 143, 146, 147, 150, 154, 158, 164, 166, 168, 172, 175, 180, 181, 182, 185, 188, 190, 195, 195, 197, 198, 236, 238, 243, 244, 249, 276, 276, 289], "ζ = 1/2": [56, 58, 65, 73, 79, 91, 92, 110, 110, 111, 122, 126, 131, 131, 132, 142, 145, 146, 152, 152, 152, 164, 168, 168, 169, 171, 176, 182, 183, 185, 187, 189, 192, 195, 196, 196, 198, 203, 223, 240, 246, 260, 262, 281, 285]}, "(0, 0, ζ)": {"ζ = 0": [0, 0, 0, 71, 83, 83, 91, 91, 96, 116, 116, 122, 129, 130, 130, 131, 131, 135, 149, 149, 150, 150, 164, 168, 168, 172, 176, 180, 181, 181, 181, 181, 185, 185, 187, 187, 190, 199, 199, 200, 295, 303, 303, 309, 325], "ζ = 3/4*": [24, 24, 45, 75, 87, 87, 94, 94, 100, 120, 120, 123, 125, 126, 126, 132, 132, 142, 148, 148, 152, 152, 166, 170, 170, 173, 173, 174, 174, 176, 183, 183, 189, 189, 189, 193, 193, 202, 202, 208, 289, 289, 293, 304, 316], "ζ = 3/2": [34, 34, 62, 82, 89, 89, 100, 100, 105, 118, 118, 120, 126, 128, 128, 133, 133, 147, 148, 148, 153, 153, 166, 166, 167, 169, 171, 177, 178, 178, 180, 180, 188, 193, 193, 194, 194, 213, 213, 228, 272, 272, 275, 299, 314]}}, "density_of_states": {"bin_width_cm-1": 20, "percent_of_modes": [0, 1, 3, 6, 7, 6, 14, 12, 14, 20, 3, 3, 2, 4, 4, 1, 0]}, "mean_frequency_cm-1": 162, "mean_frequency_by_element_cm-1": {"Li": 194, "Sc": 196, "Zr": 144, "Se": 139}, "debye_temperature_of_the_mean_frequency_K": 310, "widest_gap_cm-1": 0, "zero_point_energy_meV_per_atom": 30.1, "vibrational_free_energy_meV_per_atom": {"50 K": 30, "100 K": 26, "200 K": 7, "298 K": -23, "600 K": -159, "1000 K": -397}, "vibrational_entropy_J_per_K_mol_atoms": {"50 K": 3.2, "100 K": 11.2, "200 K": 24.7, "298 K": 33.9, "600 K": 50.8, "1000 K": 63.4}, "isochoric_heat_capacity_J_per_K_mol_atoms": {"50 K": 7.0, "100 K": 16.2, "200 K": 22.1, "298 K": 23.6, "600 K": 24.6, "1000 K": 24.8}, "isochoric_specific_heat_at_298_K_J_per_g_K": 0.402, "mean_on_site_force_constant_N_per_m": {"Li": 16, "Sc": 115, "Zr": 143, "Se": 100}, "rms_displacement_along_one_axis_at_298_K_Å": {"Li": 0.186, "Sc": 0.097, "Zr": 0.102, "Se": 0.093}, "rms_displacement_along_one_axis_at_0_K_Å": {"Li": 0.115, "Sc": 0.049, "Zr": 0.042, "Se": 0.042}, "rms_displacement_by_axis_at_298_K_Å": {"Li": {"c": 0.175, "perpendicular to c": 0.191}, "Sc": {"c": 0.111, "perpendicular to c": 0.089}, "Zr": {"c": 0.12, "perpendicular to c": 0.093}, "Se": {"c": 0.097, "perpendicular to c": 0.091}}}, "ground_state": {"method": "r²SCAN", "program": "dft", "energy_above_hull_meV_per_atom": 4, "magnetic_order": "none"}, "notes_on_the_results": {"notes": ["The zone's boundary is listed only where a wave doubles the cell. The softest mode there has 68% of its kinetic energy on Se, 16% on Zr and 15% on Sc, and moves the atoms mostly perpendicular to c. Zr moves furthest.", "The spectrum has no gap wider than 6 cm⁻¹."]}, "run_times": {"this_property": ["r²SCAN single point (15 atoms, 4×4×4 k-mesh): 25 s on 4 vCPUs (Intel Xeon).", "r²SCAN single point, 49 runs: from 7 s (15 atoms, 4×4×4 k-mesh) to 63 s (30 atoms, 32 k-points) on 16 vCPUs, summing to 15 min.", "r²SCAN DFPT permittivity and Born charges with their ground state (15 atoms, 4×4×4 k-mesh, further k-points of its own for the field's response): 60 s on 16 vCPUs (AMD EPYC).", "phonopy, phonon spectrum and thermal properties from given force constants (15 atoms): 4 s on 4 vCPUs (AMD EPYC).", "phonopy, phonon density of states from given force constants (15 atoms): 3 s on 4 vCPUs (AMD EPYC).", "phonopy, phonon dispersion from given force constants (15 atoms): 2 s on 4 vCPUs (AMD EPYC).", "Together these used 4.4 vCPU-hours."]}}